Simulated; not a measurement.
{"formula": "Ti5Ga2Si2", "space_group": "Cmce", "property": "electric field gradients and quadrupole couplings", "method": {"name": "r²SCAN", "program": "dft", "known_error": "In our tests on 74 crystals, 83 quadrupole couplings of various elements lay typically 10% from the measured ones, and within 25% four times in five, though small ones can be far off."}, "notes": ["The gradients are for atoms at rest. Vzz is the tensor's principal value of largest size. A coupling is the size of eQVzz/h, for the isotope's tabulated quadrupole moment Q (Stone, IAEA, INDC(NDS)-0833, 2021). A site's number counts its element's sites in the structure's order."], "caution": "Some of these results are doubtful; see the notes after them.", "structure": {"cell": {"a": 12.877, "b": 6.701, "c": 6.64}, "sites": [["Ti", "4a", 0, 0, 0], ["Ti", "16g", 0.1298, 0.177, 0.3241], ["Ga", "8d", 0.213, 0, 0], ["Si", "8f", 0, 0.126, 0.6262]], "relaxed_in": "r²SCAN", "starting_structure": "a calculated one from the Alexandria database"}, "values": {"sites": {"Ti1": {"Vzz_1e21_V_per_m2": -0.79, "asymmetry": 0.4, "isotope": "49Ti", "quadrupole_coupling_size_MHz": 4.71, "highest_NQR_line_MHz": 0.993}, "Ti2": {"Vzz_1e21_V_per_m2": 3.11, "asymmetry": 0.35, "isotope": "49Ti", "quadrupole_coupling_size_MHz": 18.6, "highest_NQR_line_MHz": 3.93}, "Ga": {"Vzz_1e21_V_per_m2": 7.69, "asymmetry": 0.15, "Vzz_axis": "at 89° to its shortest bond (to Ti)", "isotope": "69Ga", "quadrupole_coupling_size_MHz": 31.8, "highest_NQR_line_MHz": 16.0}, "Si": {"Vzz_1e21_V_per_m2": 1.29, "asymmetry": 0.06}}}, "ground_state": {"method": "r²SCAN", "program": "dft", "energy_above_hull_meV_per_atom": 68, "magnetic_order": "none"}, "notes_on_the_results": {"notes": ["By Löwdin's projections, Ga's p orbital along the axis of Vzz holds 0.78 electrons, and the two across it 0.93 each on average. These counts move charge from anions to cations, so they compare only between sites with like neighbours, and to about 0.03 electron. In our tests an imbalance of under 0.2 electron followed the gradient poorly.", "At Ti1, Ti2 and Si, a coarser mesh of k-points may change the gradient by up to a quarter, or by 0.04 × 10²¹ V/m² where it is small."]}, "run_times": {"this_property": ["r²SCAN single point with electric field gradients, 2 runs (18 atoms): 17 s (320 k-points) and 30 s (720 k-points) on 16 vCPUs (Intel Xeon).", "r²SCAN single point (18 atoms, 320 k-points): 19 s on 16 vCPUs (Intel Xeon).", "Together these used 18 vCPU-minutes."]}}